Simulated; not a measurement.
{"formula": "Mg14CrVO16", "space_group": "P4/mmm", "property": "effective masses", "method": {"name": "r²SCAN+U without spin–orbit coupling or phonons, as the bare bands' conductivity masses, averaged over each edge's carriers at 300 K", "program": "The DFT code and BoltzTraP2 26.3.1"}, "notes": ["A carrier's mass is the harmonic mean over directions.", "The distance to the next band is the least at one k-point, among the states within 0.1 eV of the edge.", "The moments are held in their order, which a real crystal may have lost at 300 K. Another order, even of nearly the same energy, can halve or double a heavy mass.", "Values are capped at 50 mₑ. A heavier mass is only rough, and the interpolation's noise can make it far too light.", "The calculated cell is nearly 32 copies of a smaller one. That folds the bands, so the next band can be the same one, brought from another wavevector.", "These masses can depend strongly on the U, and with the same U two codes differed by a quarter in one of our tests. Real carriers in such a crystal may hop as small polarons, which are left out.", "The remaining notes are on the crystal's structure and ground state.", "In our tests on oxides, the gap in r²SCAN with a U missed measured ones by 0.5 eV on average, and was about as often too wide as too narrow.", "r²SCAN+U can choose the wrong magnetic order, or give one to a crystal that really has none."], "caution": "Some of these results are doubtful; see the notes after them.", "structure": {"cell": {"a": 8.494, "c": 4.191}, "sites": [["Mg", "2e", 0, 0.5, 0.5], ["Mg", "4k", 0.2503, 0.2503, 0.5], ["Mg", "4l", 0.2537, 0, 0], ["Mg", "4n", 0.2495, 0.5, 0], ["Cr", "1b", 0, 0, 0.5], ["V", "1d", 0.5, 0.5, 0.5], ["O", "1a", 0, 0, 0], ["O", "1c", 0.5, 0.5, 0], ["O", "2f", 0, 0.5, 0], ["O", "4j", 0.2497, 0.2497, 0], ["O", "4m", 0.2582, 0, 0.5], ["O", "4o", 0.2465, 0.5, 0.5]], "relaxed_in": "r²SCAN+U (U = 1 eV on Cr and 1 eV on V)", "starting_structure": "a calculated one from the Materials Project"}, "values": {"electron_mass_mₑ": 2.6, "electron_masses_by_direction_mₑ": {"in the ab plane": "over 50", "along c": 0.87}, "electron_density_of_states_mass_mₑ": 5.4, "effective_density_of_conduction_states_at_300_K_per_cm3": 3.2e+20, "distance_to_the_next_conduction_band_of_its_spin_eV": 0.63, "hole_mass_mₑ": 38, "hole_masses_by_direction_mₑ": {"in the ab plane": 25, "along c": "over 50"}, "hole_density_of_states_mass_mₑ": 13, "effective_density_of_valence_states_at_300_K_per_cm3": 1.1e+21, "distance_to_the_next_valence_band_of_its_spin_eV": 0.52}, "ground_state": {"method": "r²SCAN+U", "program": "dft", "energy_above_hull_meV_per_atom": 45, "magnetic_order": "antiferromagnetic"}, "notes_on_the_results": {"notes": ["Electrons: 110 mₑ in the ab plane and 0.87 along c, with a harmonic mean of 2.58. Their density-of-states mass, with all bands and valleys, is 5.44 mₑ. At the edge's own wavevector, the next band of its spin lies 0.63 eV higher. Among the states within 0.1 eV of the edge, that vertical distance is no smaller.", "Holes: 25.2 mₑ in the ab plane and 5000 along c, with a harmonic mean of 37.7. Their density-of-states mass, with all bands and valleys, is 12.8 mₑ. At the edge's own wavevector, the next band of its spin lies 0.60 eV lower. Among the states within 0.1 eV of the edge, that vertical distance falls to about 0.52 eV.", "The gap of these bands, 1.20 eV, is well under HSE06's, 2.85, but HSE06 can overstate the gaps of such compounds, so either may be the nearer.", "The remaining notes are on the crystal's structure and ground state.", "The lowest calculated mixture of competing phases rests on the fitted energy of Cr, with which that metal's compounds are usually off by 0.1 eV for each of its atoms, and seldom by over 0.3. Alloys and other metal-rich compounds of Cr are left out in r²SCAN+U, and one of them might lower the mixture."], "on_the_method": {"known_error": "We have no test on magnets or on bands as narrow as its holes', whose masses depend strongly on the functional and the U, and whose real carriers often hop as small polarons."}}, "run_times": {"this_property": ["r²SCAN+U single point with band energies, 6 runs (64 atoms, 72 k-points, spin-polarised): from 20 s (bands at 1 k-point) to 7.5 min (bands at 320 k-points) on 16 vCPUs, summing to 20 min.", "BoltzTraP2, band interpolation and Boltzmann transport (64 atoms, 4 bands, 348 irreducible k-points): 4 s on 4 vCPUs (AMD EPYC).", "Together these used 5.5 vCPU-hours."]}}